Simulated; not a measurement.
{"formula": "Mg3CuAu4", "space_group": "P4/mmm", "property": "orbital make-up of the electronic states", "method": {"name": "r²SCAN, with Löwdin's projections of the states", "program": "our DFT code", "known_error": "In our tests on 61 crystals, our DFT code and VASP agreed within 0.05 eV on a centre and 1 point on a share nine times in ten, but another choice of orbitals often changes a share by 10 to 60% of itself, and typically moves a centre by 0.1 eV, or by 0.3 for an early metal's d and 0.7 for a metal's p."}, "notes": ["Our DFT code projects the states on free atoms' orbitals, made orthogonal by Löwdin's method, and our own script averages over energy, so counts and shares are approximate.", "A shell's centre is the mean energy of the middle 80% of its filled states, over all its element's atoms, and its marks are the means around their 10% and 90% points. Its count includes its share of the bonds, so a formally empty shell has one too.", "Energies are from the Fermi level, and states are counted down to −12 eV. A shell may have gaps between its marks, so its centre is a mean and needn't be a level. Weight in a distant band can pull a mark far out, and the centre too.", "Densities of states are of both spins, and are converged to about 5%, except beside narrow peaks and in dips. Those at the Fermi level are averaged over about 0.1 eV, so beside a steep edge they take in its tail.", "These states are calculated without spin–orbit coupling, which would split Au 5d."], "caution": "Some of these results are doubtful; see the notes after them.", "values": {"filled_shells": {"Cu 3d": {"electrons_per_atom": 9.8, "centre_eV": -2.49, "lower_mark_eV": -4.4, "upper_mark_eV": -1.9}, "Au 5d": {"electrons_per_atom": 9.8, "centre_eV": -5.03, "lower_mark_eV": -6.2, "upper_mark_eV": -3.5}}, "states_at_the_fermi_level_per_eV_per_atom": 0.27, "mean_states_per_eV_per_atom_in_ranges_from_the_fermi_level": {"−1.5 to 0 eV": 0.29, "−0.3 to 0 eV": 0.26, "0 to 0.3 eV": 0.26, "0 to 1.5 eV": 0.26}, "shares_at_the_fermi_level_percent": {"Au 5d": 10, "Cu 3d": 4, "the rest": 86}, "states_at_the_fermi_level_per_eV_per_atom_of_its_element": {"Cu 3d": 0.087, "Au 5d": 0.051}}, "structure": {"cell": {"a": 3.242, "c": 12.693}, "sites": [["Mg", "1a", 0, 0, 0], ["Mg", "2g", 0, 0, 0.2621], ["Cu", "1b", 0, 0, 0.5], ["Au", "2h", 0.5, 0.5, 0.1311], ["Au", "2h", 0.5, 0.5, 0.3866]], "relaxed_in": "r²SCAN", "starting_structure": "a calculated one from the Alexandria database"}, "ground_state": {"method": "r²SCAN", "program": "our DFT code", "energy_above_hull_meV_per_atom": 13, "magnetic_order": "none"}, "notes_on_the_results": {"notes": ["Within 1.5 eV of the Fermi level the density of states, per eV and atom and averaged over about 0.1 eV, is highest (0.34) at the lower end of that range. Within 1.5 eV of the Fermi level it is lowest (0.24) at +0.75 eV.", "The rest of the states lies in shells that aren't named, such as most elements' outer s, or in no orbital, as between the atoms. At the Fermi level it is so large that the named shells are a poor description. Most metals' empty p shells aren't projected on, so their neighbours' counts and shares take in part of that weight."]}, "run_times": {"this_property": ["Our DFT code, r²SCAN single point with density of states (8 atoms, 363 k-points, 2,400-point k-mesh for the density of states): 13 s on 16 vCPUs (AMD EPYC)."]}}